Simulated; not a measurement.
{"formula": "LaIrGaN", "space_group": "P4/nmm", "property": "electric field gradients and quadrupole couplings", "method": {"name": "r²SCAN", "program": "dft", "known_error": "These runs use's own PAW data, which differ from the ground state's."}, "notes": ["The gradients are for atoms at rest. Vzz is the tensor's principal value of largest size. A coupling is the size of eQVzz/h, for the isotope's tabulated quadrupole moment Q (Stone, IAEA, INDC(NDS)-0833, 2021).", "Spin–orbit coupling is left out, which can move the gradients at and beside Ir. In our tests it moved some heavy elements' by next to nothing, and Bi's in Bi₂Se₃ by over half."], "caution": "Some of these results are doubtful; see the notes after them.", "structure": {"origin_choice": 2, "cell": {"a": 3.999, "c": 8.743}, "sites": [["La", "2c", 0.25, 0.25, 0.3502], ["Ir", "2a", 0.75, 0.25, 0], ["Ga", "2c", 0.25, 0.25, 0.8383], ["N", "2c", 0.25, 0.25, 0.6178]], "relaxed_in": "r²SCAN", "starting_structure": "a calculated one from the Alexandria database"}, "values": {"sites": {"La": {"Vzz_1e21_V_per_m2": -13.9, "asymmetry": 0.0, "isotope": "139La", "quadrupole_coupling_size_MHz": 69.0, "highest_NQR_line_MHz": 14.8}, "Ir": {"Vzz_1e21_V_per_m2": 20.9, "asymmetry": 0.0, "Vzz_axis": "along c", "isotope": "191Ir", "quadrupole_coupling_size_MHz": 412, "highest_NQR_line_MHz": 206}, "Ga": {"Vzz_1e21_V_per_m2": -4.57, "asymmetry": 0.0, "isotope": "69Ga", "quadrupole_coupling_size_MHz": 18.9, "highest_NQR_line_MHz": 9.46}, "N": {"Vzz_1e21_V_per_m2": 0.67, "asymmetry": 0.0, "isotope": "14N", "quadrupole_coupling_size_MHz": 0.33, "highest_NQR_line_MHz": 0.248}}}, "ground_state": {"method": "r²SCAN", "program": "dft", "energy_above_hull_meV_per_atom": 36, "magnetic_order": "none"}, "notes_on_the_results": {"notes": ["By Löwdin's projections in the DFT code, Ir's d orbitals hold 8.07 electrons, and dxy + dx²−y² − (dxz + dyz)/2 − dz² is −0.07, with z along the axis of Vzz. These counts move charge from anions to cations, so they compare only between sites with like neighbours, and to about 0.03 electron. A positive imbalance makes Vzz more positive, but uneven p orbitals, which aren't counted, often outweigh it.", "The gradient at Ir is less sure than the known error says.", "At La, Ga and N, a coarser mesh of k-points may change the gradient by up to a quarter, or by 0.04 × 10²¹ V/m² where it is small."]}, "run_times": {"this_property": ["r²SCAN single point with electric field gradients (8 atoms, 2,890 k-points): 37 s on 4 vCPUs (Intel Xeon).", "r²SCAN single point with electric field gradients on a coarser k-mesh as a check (8 atoms, 1,210 k-points): 28 s on 4 vCPUs (Intel Xeon).", "r²SCAN single point (8 atoms, 648 k-points): 19 s on 4 vCPUs (AMD EPYC).", "Together these used 5.6 vCPU-minutes."]}}